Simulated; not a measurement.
{"title": "A matched pair for the selective deposition of HfO₂: Hf(NMe₂)₄, with NMe₃ as the inhibitor, on W(110) and on HfO₂", "precursor": "Hf(NMe₂)₄ [tetrakis(dimethylamido)hafnium]", "inhibitor": "NMe₃ [trimethylamine]", "co-reactant": "H₂O [water]", "series": ["Selective deposition: Hf(NMe₂)₄ [tetrakis(dimethylamido)hafnium], after each inhibitor, on two surfaces. The first is bare W(110), and the second is amorphous HfO₂ with 6.7 OH per nm²"], "method": "Plane-wave PAW DFT, on periodic slabs. Learned potentials quenched any glass and proposed the poses and paths, and r²SCAN+rVV10 refined the lowest, so it gives the structures, bond lengths and charges. The other functionals' energies are single points on those structures, with hybrids only where the slab has a gap. A lower pose or path may exist, and only a few sorts of first reaction were searched. On a layer those were up to three sorts at what is left of the surface, and one attack on the inhibitor.", "known_errors": "Such calculations failed our test of whether they predict a measured selectivity. A kinetic rule, which we fixed beforehand, turned their energies into a call of growth on one surface, on the other, or with no selectivity. It was right for 22 of 50 published cases (44%), where always saying “no selectivity” is right for 25. Of the 25 selective cases it got 6 and had 3 backwards, and it called 9 of the other 25 selective. Where all the functionals agreed it was right for 19 of 38. On 24 further cases it got 11, as does that same guess. This tests the slabs, the energies and that rule together, and says nothing of any one energy's accuracy. The simpler comparisons of rates that are given here weren't tested themselves, and neither they nor the methods' agreement should be read as a forecast of whether or where a film grows. Each surface is one small, ideal patch, which is taken to stay as it is. A rate is that of the most reactive site that was found, however scarce, so a face with few such sites can seem as reactive as one with many. Steps, grain boundaries, dirt, later reactions, the precursor's decomposition in the gas and the growth of nuclei are left out, so a ratio of first steps' rates isn't a film's selectivity. This method's transition states missed our check against measurements: r²SCAN+rVV10 put 18 of 19, mostly of small molecules on silicon and metals, lower against the gas than experiments do, and was off by 0.38 eV on average (76% of their mean size, or 3.7 decades in a rate at 250 °C), and rev-vdW-DF2 by 0.30 eV (59%). A second check judged r²SCAN+rVV10's mean errors by pass marks that we fixed beforehand. Its measurements are mostly of small molecules, and its desorptions mostly of weakly bound ones, near 200 K. The 55 free-energy barriers to desorption from metals were 22% off, mostly too high, which passes, but is no better than guessing one value for all (rev-vdW-DF2 was 30% off, mostly too low, and misses). Without Au and Ag r²SCAN+rVV10's error is 32%, which would miss. The 31 on bare oxides and graphite were 18% off, which passes (rev-vdW-DF2 was 29% off, and misses). The 20 prefactors of desorption were 1.5 decades off, mostly too high, which only just passes, but is no better than guessing one value for all. The 16 free-energy barriers to a first reaction on metals were 26% off, mostly too low, which misses (rev-vdW-DF2 was 26% off, mostly too low, and misses). The 14 free-energy barriers to a layer's decomposition on metals were 51% off, mostly too high, which misses, and is no better than guessing one value for all (rev-vdW-DF2 was 50% off, and misses). The worst was four times too high, in a perfect layer that left its fragments no free site, and 3 more layers gave no value. The 10 chances that a precursor reacts at a collision were 4.2 decades off, too high in 8, which misses, and is no better than guessing one value for all (rev-vdW-DF2 was 4.0 decades off, too high in 8, and misses). About half of those references are our estimates from the dose that saturates a face, whereas the calculation is for its best site. The 12 chances that H₂ or CH₄ reacts at a collision with a metal were 1.6 decades off, too high in 12, which passes (rev-vdW-DF2 was 1.0 decades off, too high in 10, and passes). The 43 full layers' densities were 27% off, which misses. On metals the outcome was right for 42 of 43 molecules that react on heating, and 18 of 27 that leave whole, which misses. Another 5 of its slowest cases hadn't ended. No rate was checked for a precursor of Mo, Ru or Hf, on a native oxide, or for any precursor on a layer.", "definitions": "Energies are electronic ones, in eV, with no zero-point term. A binding energy, a top and a reaction energy count from the surface and the molecule apart, and are negative where they lie lower. A reaction's top is its highest saddle, or what stands in for one, and its products may lie higher still. Its barrier is that top above the whole molecule's bound state, as it's given. No barrier was searched between that state and the gas or a path's start, so the desorption barrier is taken as the binding's size. A reaction's values are those of the site where its path was followed, and its product may lie lower at another. A table of the fastest reaction's rates takes each method's own fastest at each temperature. But on a layer each reaction's way in from the gas was followed too, and gives the top where it's the harder step. A layer's loss counts from the intact layer, with any co-reactant apart. It's that of one of the better-held molecules, so a weaker one may go sooner, and the last ones later. A method that has no value for it is given r²SCAN+rVV10's in the fates. Those and the uptakes are a freshly dosed layer's, before any co-reactant. A star marks what is bound to the surface, and ·H a molecule or ligand that has taken up a hydrogen.", "rates": {"about": "Rates are by transition-state theory, from each named method's energies on r²SCAN+rVV10's structures, with a value for each temperature. The spread is the range of the methods' logarithms. rev-vdW-DF2 and optB88-vdW are close kin, so their agreement shows little. Gases are ideal, with their translation, rigid rotation, symmetry number and spin. Calculated vibrations are r²SCAN+rVV10's harmonic ones, of the whole molecule and of the surface's light atoms that it engages. A small imaginary one counts as real, and any under 50 cm⁻¹ is raised to that. Estimated vibrations come from a rule of ours, which turns a gas's rigid motions into soft vibrations and is fitted to calculated ones, so their prefactors are only typical ones. On 919 calculated states, most of them outside that fit, it misses the free energy's thermal part by 12% on average (about 13-fold in a rate at 280 °C), and by far more with bulky ligands, so it's shifted to match a like calculated state where there is one. For a bulky precursor that is bonded or reacting on an insulator's layer, that shift instead comes from fits of ours to how tightly its structure is held, made on about 4,000 calculated states. With each face left out in turn, they miss those states' thermal part by 5% on average (about threefold in a rate at 250 °C). They're less sure in the most crowded states, and at a top that is no saddle. On a conductor's layer the same fits are used, and are less sure, since they were made on insulators. They're corrected there by half of their mean miss on the clean face, for that precursor or else for others. Every site is taken to cover 0.2 nm², to match the calculated one, to ignore its neighbours and to trap each molecule that strikes it while it's empty. Desorption follows from that by detailed balance. “At once” marks a constant over kT/h, about 10¹³ s⁻¹, where this theory fails and no spread is given. A reaction's rate is how fast an unreacted site is converted for good, if that were its only reaction. A product can fall back until its by-product leaves, or until a further step uses it up, which is assumed to take a second. Only the time that a site spends unreacted is counted, so a rate can exceed that step's. A layer's group that leaves as a molecule counts as lost only once it's in the gas. An H atom that splits off an arriving molecule on a metal is assumed not to return. The rate includes the wait for a molecule, so it can't exceed the collisions, and methods that all reach that limit may still differ on the barrier. Tunnelling, other conformers and a weakly bound molecule's free gliding are left out, so the spread isn't the whole error. These are single steps on an ideal face, and not rates of growth.", "celsius": [150, 250, 350], "pressures_Pa": {"precursor": 10, "inhibitor": 100, "co-reactant": 100}}, "surfaces": {"W(110)": {"is": "bare W(110)", "work_function_eV": {"r²SCAN+rVV10": 4.99}}, "HfO₂": {"is": "amorphous HfO₂ with 6.7 OH per nm²", "note": "This is one patch of 1.2 nm² of one glass, whose sites differ from each other and from other patches'.", "slab's_band_edges_from_the_vacuum_eV": {"r²SCAN+rVV10": {"highest_filled": -5.69, "lowest_empty": -1.4}, "HSE06-D3(BJ)": {"highest_filled": -6.39, "lowest_empty": -1.07}}}}, "precursor_on_the_clean_surfaces": {"W(110)": {"cell": "1.13 nm², 64 atoms before the gas, 3×3 k-points and 510 eV", "whole_molecule": {"held_by": "3 bonds between its Hf and the face's W and 3 bonds between its N and the face's W", "shortest_distances_Å": {"its Hf to the face's W": 2.97, "its N to the face's W": 2.3}, "its_most_stretched_bond": "Hf–N, by 7%", "bader_charge_of_the_bound_molecule_e": -0.37, "binding_energy_eV": {"r²SCAN+rVV10": -4.02, "rev-vdW-DF2": -3.41, "optB88-vdW": -3.36, "spread": "0.66 eV (16%)"}, "vibrations": "calculated"}, "fastest_reaction_by_r²SCAN+rVV10_at_250_C": {"equation": "Hf(NMe₂)₄ → C₈H₂₃HfN₄* + H*, by C–H scission", "sort": "scission of one of its C–H bonds", "lengths_at_its_top_Å": {"C–H, parting": 1.48}, "bader_charge_of_the_gas's_atoms_at_its_end_e": -1.24, "barrier_eV": {"r²SCAN+rVV10": 0.4, "rev-vdW-DF2": 0.37, "optB88-vdW": 0.44, "spread": "0.07 eV (18%)"}, "reaction_energy_eV": {"r²SCAN+rVV10": -4.89, "rev-vdW-DF2": -4.13, "optB88-vdW": -3.96, "spread": "0.93 eV (19%)"}, "vibrations": "calculated"}, "other_reactions": [{"equation": "Hf(NMe₂)₄ → Hf(NMe₂)₃* + NMe₂*", "doubts": ["Some of these results are doubtful; see the notes after them."], "r²SCAN+rVV10": {"reaction_energy_eV": -4.24}, "notes_on_the_results": {"doubts": ["At 250 °C its product mostly falls back.", "One of its bonds parts where no saddle was located, so its saddle is that of another stage."]}}]}, "HfO₂": {"cell": "1.19 nm², 105 atoms before the gas, 1×1 k-points and 540 eV", "doubts": ["Some of these results are doubtful; see the notes after them."], "whole_molecule": {"held_by": "1 bond between its Hf and the face's O, 1 bond between its N and the face's Hf and 1 hydrogen bond between its N and the face's H", "shortest_distances_Å": {"its Hf to the face's O": 2.13, "its N to the face's Hf": 2.33, "its N to the face's H": 1.88}, "its_most_stretched_bond": "Hf–N, by 11%", "bader_charge_of_the_bound_molecule_e": 0.07, "binding_energy_eV": {"r²SCAN+rVV10": -2.19, "rev-vdW-DF2": -1.83, "optB88-vdW": -2.14, "HSE06-D3(BJ)": -2.18, "ωB97M-V": -2.24, "spread": "0.41 eV (19%)"}, "vibrations": "calculated"}, "fastest_reaction_by_r²SCAN+rVV10_at_250_C": {"equation": "O–H* + Hf(NMe₂)₄ → O–Hf(NMe₂)₃* + HNMe₂", "doubts": ["Some of these results are doubtful; see the notes after them."], "sort": "exchange of its NMe₂ with the face's O–H", "lengths_at_its_top_Å": {"O–H, parting": 1.1, "H–N, forming": 1.5, "Hf–O, forming": 2.56}, "barrier_eV": {"r²SCAN+rVV10": 0.13, "rev-vdW-DF2": 0.16, "optB88-vdW": 0.12, "HSE06-D3(BJ)": 0.13, "ωB97M-V": 0.11, "spread": "0.05 eV (38%)"}, "desorption_barrier_of_the_by_product_eV": {"r²SCAN+rVV10": 1.08, "rev-vdW-DF2": 0.94, "optB88-vdW": 1.08, "HSE06-D3(BJ)": 0.92, "ωB97M-V": 1.17, "spread": "0.25 eV (23%)"}, "vibrations": "calculated and estimated", "notes_on_the_results": {"doubts": ["Another proposed path, which might be lower, came to nothing in DFT."]}}, "other_reactions": [{"equation": "Hf(NMe₂)₄ → HfC₈H₂₄N₄(H)*, with what it took from the face in brackets", "no_result": "DFT followed it, but its top, its product or its rate was unsound, so its values are left out. As calculated it wasn't clearly faster than those that are given, though it might be."}, {"equation": "Hf(NMe₂)₄ → Hf(NMe₂)₃* + NMe₂*", "no_result": "DFT followed it, but its top, its product or its rate was unsound, so its values are left out. As calculated it wasn't clearly faster than those that are given, though it might be."}], "notes_on_the_results": {"doubts": ["The face has rearranged under the bound molecule, in that 1 of its Hf–O bonds parted. The binding includes that, and no barrier to it was searched for."]}}}, "inhibitor_on_the_clean_surfaces": {"W(110)": {"cell": "1.13 nm², 64 atoms before the gas, 3×3 k-points and 510 eV", "whole_molecule": {"held_by": "1 bond between its N and the face's W", "shortest_distances_Å": {"its N to the face's W": 2.39}, "bader_charge_of_the_bound_molecule_e": 0.0, "binding_energy_eV": {"r²SCAN+rVV10": -1.43, "rev-vdW-DF2": -1.23, "optB88-vdW": -1.27, "spread": "0.20 eV (14%)"}, "vibrations": "calculated", "desorption": {"log10_prefactor_per_second_at_250_C": 17.0}}, "fastest_reaction_by_r²SCAN+rVV10_at_250_C": {"equation": "NMe₃ → C₃H₈N* + H*, by C–H scission", "doubts": ["Some of these results are doubtful; see the notes after them."], "sort": "scission of one of its C–H bonds", "lengths_at_its_top_Å": {"C–H, parting": 1.46}, "bader_charge_of_the_gas's_atoms_at_its_end_e": -0.98, "barrier_eV": {"r²SCAN+rVV10": 0.56, "rev-vdW-DF2": 0.57, "optB88-vdW": 0.66, "spread": "0.10 eV (18%)"}, "top_eV": {"r²SCAN+rVV10": -0.86, "rev-vdW-DF2": -0.66, "optB88-vdW": -0.6, "spread": "0.26 eV (30%)"}, "reaction_energy_eV": {"r²SCAN+rVV10": -2.44, "rev-vdW-DF2": -2.02, "optB88-vdW": -1.91, "spread": "0.53 eV (22%)"}, "vibrations": "calculated", "log10_prefactor_per_second_at_250_C": 12.5, "notes_on_the_results": {"doubts": ["Its reaction energy is that of a lower form of the product, to which no way was calculated."]}}}, "HfO₂": {"cell": "1.19 nm², 105 atoms before the gas, 1×1 k-points and 540 eV", "whole_molecule": {"held_by": "1 bond between its N and the face's Hf", "shortest_distances_Å": {"its N to the face's Hf": 2.56}, "bader_charge_of_the_bound_molecule_e": 0.04, "binding_energy_eV": {"r²SCAN+rVV10": -1.22, "rev-vdW-DF2": -0.99, "optB88-vdW": -1.19, "HSE06-D3(BJ)": -1.22, "ωB97M-V": -1.31, "spread": "0.32 eV (26%)"}, "vibrations": "calculated", "desorption": {"log10_prefactor_per_second_at_250_C": 17.2}}, "reactions": "None was found, of the sorts that are searched."}}, "inhibitor_layers": {"HfO₂": {"form": "a layer of whole NMe₃ molecules (NMe₃ → NMe₃*)", "doubts": ["Some of these results are doubtful; see the notes after them."], "molecules_in_the_cell": 2, "molecules_per_nm2": 1.7, "height_Å": 1.9, "bonds_to_the_face": {"N–Hf": {"for_each_molecule": 1.0, "mean_Å": 2.58}}, "share_of_the_face_hidden_from_above": 0.46, "widest_opening_from_above_Å": 5.9, "widest_opening_with_one_missing_Å": 9.1, "face's_protons_left_in_the_cell": {"O–H": 8}, "energy_of_adding_the_first_eV": {"r²SCAN+rVV10": -1.22, "rev-vdW-DF2": -1.0, "optB88-vdW": -1.2, "HSE06-D3(BJ)": -1.22, "ωB97M-V": -1.31, "spread": "0.31 eV (25%)"}, "notes_on_the_results": {"doubts": ["By r²SCAN+rVV10 this form wouldn't be taken up in 100 s at 100 Pa and then stay for a second, between 100 and 300 °C, so the layer may not form.", "The layer that we call full hides 46% of the face, not counting the face's own groups, and has an opening 5.9 Å wide. One more molecule can be added, and only our criterion on its energy stops the layer there."]}}}, "precursor_on_a_full_layer": {"W(110)": {"cell": "1.48 nm², with 144 atoms in the slab and its layer, 2×2 k-points and a cutoff of 510 eV", "whole_molecule": {"held_by": "no bond or hydrogen bond, going by distances", "shortest_distances_Å": {"its Hf to an inhibitor's H": 3.16}, "height_of_its_Hf_above_the_undisturbed_layer's_highest_heavy_atom_Å": 3.6, "bader_charge_of_the_bound_molecule_e": -0.01, "binding_energy_eV": {"r²SCAN+rVV10": -0.75, "rev-vdW-DF2": -0.61, "optB88-vdW": -0.86, "spread": "0.25 eV (33%)"}, "vibrations": "estimated", "desorption": {"log10_prefactor_per_second_at_250_C": 19.1}}, "fastest_reaction_by_r²SCAN+rVV10_at_250_C": {"equation": "Hf(NMe₂)₄ → C₈H₂₃HfN₄* + H*, by C–H scission", "doubts": ["Some of these results are doubtful; see the notes after them."], "sort": "scission of one of its C–H bonds", "lengths_at_its_top_Å": {"C–H, parting": 1.62}, "barrier_eV": {"r²SCAN+rVV10": 0.99, "rev-vdW-DF2": 1.08, "optB88-vdW": 1.12, "spread": "0.13 eV (13%)"}, "top_eV": {"r²SCAN+rVV10": 0.23, "rev-vdW-DF2": 0.47, "optB88-vdW": 0.26, "spread": "0.24 eV (104%)"}, "reaction_energy_eV": {"r²SCAN+rVV10": 0.17, "rev-vdW-DF2": 0.43, "optB88-vdW": 0.14, "spread": "0.29 eV (171%)"}, "vibrations": "estimated", "log10_prefactor_per_second_at_250_C": 12.0, "notes_on_the_results": {"doubts": ["By r²SCAN+rVV10 at 250 °C its H could return within a second, so its rate holds only if that H is carried off.", "Its saddle wasn't followed down to the reactants and the products.", "The search moved inhibitors by up to 2.0 Å across the face, and the energies include that. No barrier to those moves was calculated, so the layer may block more than this shows."]}}, "other_reactions": [{"equation": "Hf(NMe₂)₄ → Hf(NMe₂)₃* + NMe₂*", "doubts": ["Some of these results are doubtful; see the notes after them."], "r²SCAN+rVV10": {"reaction_energy_eV": 2.07}, "notes_on_the_results": {"doubts": ["It rises to its products, with no saddle.", "At 250 °C its product mostly falls back.", "The search moved inhibitors by up to 2.1 Å across the face, and the energies include that. No barrier to those moves was calculated, so the layer may block more than this shows."]}}]}, "HfO₂": "It wasn't calculated, since this layer isn't shown to stay at any of these temperatures, by any of the methods."}, "precursor_on_a_layer_with_one_molecule_missing": {"W(110)": {"cell": "1.48 nm², with 132 atoms in the slab and its layer, 2×2 k-points and a cutoff of 510 eV", "not_searched": ["The products of scission of its Hf–NMe₂ bond didn't keep their bonds as DFT relaxed them."], "whole_molecule": {"held_by": "no bond or hydrogen bond, going by distances", "shortest_distances_Å": {"its H to the face's W": 2.6}, "height_of_its_Hf_above_the_undisturbed_layer's_highest_heavy_atom_Å": 3.0, "bader_charge_of_the_bound_molecule_e": -0.04, "binding_energy_eV": {"r²SCAN+rVV10": -0.9, "rev-vdW-DF2": -0.73, "optB88-vdW": -1.01, "spread": "0.28 eV (31%)"}, "vibrations": "estimated", "desorption": {"log10_prefactor_per_second_at_250_C": 19.1}}, "fastest_reaction_by_r²SCAN+rVV10_at_250_C": {"equation": "Hf(NMe₂)₄ → C₈H₂₃HfN₄* + H*, by C–H scission", "sort": "scission of one of its C–H bonds", "lengths_at_its_top_Å": {"C–H, parting": 1.45}, "barrier_eV": {"r²SCAN+rVV10": 0.86, "rev-vdW-DF2": 1.07, "optB88-vdW": 1.22, "spread": "0.36 eV (42%)"}, "top_eV": {"r²SCAN+rVV10": -0.04, "rev-vdW-DF2": 0.34, "optB88-vdW": 0.22, "spread": "0.38 eV"}, "reaction_energy_eV": {"r²SCAN+rVV10": -1.5, "rev-vdW-DF2": -1.0, "optB88-vdW": -1.15, "spread": "0.50 eV (33%)"}, "vibrations": "estimated", "log10_prefactor_per_second_at_250_C": 9.0}, "other_reactions": [{"equation": "[C₃H₈N]* + Hf(NMe₂)₄ → NMe₂* + [C₃H₈N]Hf(NMe₂)₃*, where the inhibitor's group is in square brackets", "doubts": ["Some of these results are doubtful; see the notes after them."], "r²SCAN+rVV10": {"top_eV": 1.13, "reaction_energy_eV": 0.15}, "notes_on_the_results": {"doubts": ["At 250 °C its product mostly falls back.", "Its saddle wasn't followed down to the reactants and the products."]}}]}, "HfO₂": "It wasn't calculated, since this layer isn't shown to stay at any of these temperatures, by any of the methods."}, "comparison": {"about": "These are calculated steps on ideal slabs, and no forecast of whether or where a film grows, even where the methods agree. A rule that we built on such steps called 22 of 50 published cases of selective deposition rightly (44%), where always saying “no selectivity” gets 25. What follows comes from the same states as the rates above. The precursor's uptake is how often an empty site gains it for at least a second. Where the bound molecule stays that long, every collision is assumed to count, less any that a calculated saddle before that state turns back. Otherwise it's the collisions times the chance of its likeliest reaction that leaves its central atom there. It has a range where a product can fall back or carry that atom off, or where the whole molecule, if it ignored its neighbours, would fill most sites but leaves within a second, as the further step that uses that state up takes a second or no time. Where r²SCAN+rVV10 has a by-product leave within that second, its calculated exit is the further step, and gives no range. By our own criterion the inhibitor stays where a lone molecule takes the layer's form within 100 s at 100 Pa, and then can't return to the gas within a second. A form that loses an H to a metal, or an acidic one to a bare metallic nitride's N or a metal's adsorbed O (whose hop to the metal is assumed), stays instead unless it's over 0.2 eV uphill in free energy, with that H adsorbed or gone as H₂ at 0.1 Pa, and always where we lack the H's energy. The layer is then taken to be complete, unless heat removes one of its molecules, or takes one over the top of a scission on a metal (other than a β hydrogen's), within a second, which may only thin it, and the precursor then has no rate. Nor has it where a form that wouldn't last crosses such a top, or loses one of two fragments other than H, sooner than it returns to the gas. Otherwise, where no form stays the surface is taken to be clean, though a few molecules may still break there, and where only another form does, whose layer wasn't calculated, the precursor has no rate. A layer is full by our own cut-off on what a further molecule gains, and a missing molecule's site is as it was before the inhibitor came. Further bonds, cross-links and reactions of a molecule's leftover ligands are left out, and only a few sorts of loss were searched. A form that has given off a by-product is assumed not to return, though on a hydroxylated oxide it might, by taking a neighbouring OH's proton.", "the_inhibitor's_fate": {"W(110)": {"note": "These leave out its decomposition, which has no calculated rate.", "r²SCAN+rVV10": ["stays unless it decomposes", "stays unless it decomposes", "stays but may not fill its layer"], "rev-vdW-DF2": ["stays but may not fill its layer", "stays but may not fill its layer", "stays but may not fill its layer"], "optB88-vdW": ["stays but may not fill its layer", "stays but may not fill its layer", "stays but may not fill its layer"]}, "HfO₂": {"r²SCAN+rVV10": ["doesn't stay", "doesn't stay", "doesn't stay"], "rev-vdW-DF2": ["doesn't stay", "doesn't stay", "doesn't stay"], "optB88-vdW": ["doesn't stay", "doesn't stay", "doesn't stay"], "HSE06-D3(BJ)": ["doesn't stay", "doesn't stay", "doesn't stay"], "ωB97M-V": ["doesn't stay", "doesn't stay", "doesn't stay"]}}, "log10_of_the_precursor's_uptake_on_W(110)_over_that_on_HfO₂": {"without the inhibitor": {"r²SCAN+rVV10": [0.0, 0.0, 0.0], "rev-vdW-DF2": [0.0, 0.0, 0.2], "optB88-vdW": [0.0, 0.0, 0.0], "spread": [0.0, 0.0, 0.2]}}, "at_250_C": {"the inhibitor": "By r²SCAN+rVV10, on W(110) the inhibitor stays unless it decomposes, and on HfO₂ it doesn't stay. On W(110) H₂O may remove the layer quickly, but that step has no sound rate. On W(110) no rate is given for the layer's loss by heat.", "without the inhibitor": "By r²SCAN+rVV10, on W(110) the precursor binds by 4.0 eV and stays, and is assumed to be taken up at every collision, which is an upper limit, as any barrier on its way in is left out. On HfO₂ the precursor is taken up by reacting (O–H* + Hf(NMe₂)₄ → O–Hf(NMe₂)₃* + HNMe₂), at about 10^4 s⁻¹. Its calculated uptake is within tenfold on the two by all 3 methods. It's over 1 s⁻¹ on both by all 3 methods."}}, "run_times": {"about": "Measured hours of all the calculations that this pair draws on, most of which other records share. A card is a GPU.", "programs": ["dft", "dft", "PET-MAD-S 1.6.0", "simple-dftd3 1.7"], "r²SCAN+rVV10": {"core_hours": 1347.17}, "rev-vdW-DF2": {"core_hours": 140.92}, "optB88-vdW": {"core_hours": 142.1}, "HSE06-D3(BJ)": {"core_hours": 3.27, "card_hours": 0.11}, "ωB97M-V": {"core_hours": 9.45, "card_hours": 0.23}, "searches, and other runs": {"core_hours": 354.55, "card_hours": 0.23}}}